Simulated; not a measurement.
{"formula": "BaSrMgRh", "space_group": "R3m", "property": "plasma frequency and Fermi velocity", "method": {"name": "r²SCAN+rVV10", "program": "The DFT code and BoltzTraP2 26.3.1", "known_error": "In our tests on 28 metals, its plasma frequencies missed the measured ones by 13% in the median and were mostly too high, most of all in the magnets Fe and FeSn, at 1.7 and 2.6 times the measured."}, "notes": ["BoltzTraP2 interpolated the bands from 396 irreducible k-points. The sums over the Fermi surface are at 300 K, without spin–orbit coupling. The plasma frequency is Drude's, unscreened. All electrons are taken to have one mean free path λ, which isn't calculated. Correlations that make electrons heavier are left out.", "These are the figures of the magnetic order that is given, and can change much with that order."], "caution": "The crystal's structure or ground state is in some doubt; see the notes after the results.", "structure": {"cell": {"a": 4.525, "c": 24.581}, "sites": [["Ba", "3a", 0, 0, 0], ["Sr", "3a", 0, 0, 0.1726], ["Mg", "3a", 0, 0, 0.7571], ["Rh", "3a", 0, 0, 0.4209]], "relaxed_in": "r²SCAN+rVV10", "starting_structure": "a calculated one from the Alexandria database"}, "values": {"plasma_frequency_eV": 2.7, "rms_fermi_velocity_1e5_m_per_s": 3.95, "resistivity_times_mean_free_path_1e-16_ohm_m2": 29.0, "lowest_plasma_frequency_eV": 2.69, "highest_plasma_frequency_eV": 2.73, "resistivity_times_mean_free_path_along_best_axis_1e-16_ohm_m2": 27.7, "resistivity_times_mean_free_path_along_worst_axis_1e-16_ohm_m2": 29.8, "spin_polarisation_of_current_percent": -8}, "ground_state": {"method": "r²SCAN+rVV10", "program": "dft", "energy_above_hull_meV_per_atom": 83, "magnetic_order": "ferromagnetic", "kind_of_order_is_decided_in_this_method": false}, "notes_on_the_results": {"notes": ["The plasma frequency is 2.69 eV in the ab plane and 2.73 along c, with a root mean square of 2.70.", "The resistivity times λ is 29.8 × 10⁻¹⁶ Ω m² in the ab plane and 27.7 along c, with a harmonic mean of 29.0.", "The mean plasma frequency is 1.84 eV for the majority spin and 1.98 eV for the minority spin, which add in squares. In these sums the two spins have 0.29 and 0.37 states per eV and atom, with root-mean-square velocities of 4.05 and 3.86 × 10⁵ m/s. With one relaxation time, the current's spin polarisation is 8%, in favour of the minority spin.", "The remaining notes are on the crystal's structure and ground state.", "The magnetic order is undecided, since no order with opposed spins was tried. DFT often gives a metal weak moments that the real one lacks, so this one's may not be real."]}, "run_times": {"this_property": ["r²SCAN+rVV10 single point with band energies, 5 runs (4 atoms, 1,728 k-points, spin-polarised): from 34 s (bands at 396 k-points) to 71 s (bands at 169 k-points) on 16 vCPUs, summing to 4.4 min.", "BoltzTraP2, band interpolation and Boltzmann transport, 3 runs (4 atoms, 5 bands): from 5 s (58 irreducible k-points) to 6 s (396 irreducible k-points) on 4 vCPUs (AMD EPYC), summing to 16 s.", "Together these used 72 vCPU-minutes."]}}